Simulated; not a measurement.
{"formula": "La2NiSnO6", "space_group": "P2_1/c", "property": "relaxed structure and formation energy", "method": {"name": "r²SCAN+U (U = 2.4 eV on Ni)", "program": "dft", "known_error": "On oxides and halides with a U in our tests, it missed measured formation enthalpies by 0.03 eV per atom and volumes by 1% on average. Its competing phases and elements may have used any of our builds. Put on one zero, their energies agreed within 0.13 meV per atom in nine of ten, but about one magnetic run in fifty ended in another state."}, "notes": ["A learned potential took the relaxation's first steps, and DFT finished it. No distortion of lower symmetry was looked for, except any that an order of spins or orbitals brings, so the crystal may be unstable against one.", "The values with spin–orbit coupling rest on a further run, with no atom moved and the spins started along c. All the others leave it out.", "The hull is built from a list of measured and predicted phases of these elements, in the same method. Most of those were relaxed by a learned potential and then loosely by DFT, which in a few left the potential's cell as it was.", "The energies of the metals with a U, and of O₂, F₂ and Cl₂, each have a shift that is fitted to measured formation enthalpies.", "A label such as O1 counts that element's sites, in the structure's order.", "Our list of phases has no other structure of this formula, so none was compared.", "Its gap is called direct or indirect in the zone of the magnetic cell, which is twice as large as the crystal's primitive cell and folds its bands.", "In our tests on oxides of divalent Mn or Ni, the gap in r²SCAN with a U was mostly too narrow, by up to 1.8 eV.", "r²SCAN+U can choose the wrong magnetic order, or give one to a crystal that really has none."], "structure": {"cell": {"a": 5.632, "b": 5.738, "c": 9.773, "beta": 124.9}, "sites": [["La", "4e", 0.238, 0.0449, 0.7493], ["Ni", "2a", 0, 0, 0], ["Sn", "2d", 0.5, 0, 0.5], ["O", "4e", 0.1593, 0.2043, 0.4516], ["O", "4e", 0.2471, 0.7087, 0.4502], ["O", "4e", 0.3439, 0.0269, 0.2516]], "relaxed_in": "r²SCAN+U (U = 2.4 eV on Ni)", "before_relaxation": {"source": "a calculated one from the Alexandria database", "space_group": "P2_1/c", "cell": {"a": 5.659, "b": 5.806, "c": 9.837, "beta": 124.74}, "sites": [["La", "4e", 0.236, 0.0495, 0.7492], ["Ni", "2a", 0, 0, 0], ["Sn", "2d", 0.5, 0, 0.5], ["O", "4e", 0.1529, 0.2023, 0.4486], ["O", "4e", 0.2455, 0.7061, 0.4466], ["O", "4e", 0.35, 0.032, 0.2513]]}}, "values": {"formation_energy_eV_per_atom": -2.785, "energy_above_hull_meV_per_atom": 4, "band_gap_eV": 3.7, "gap_is_direct": true, "least_direct_gap_eV": 3.7, "density_g_per_cm3": 7.07, "volume_Å3_per_atom": 12.95, "magnetic_order": "antiferromagnetic", "kind_of_order_is_decided_in_this_method": true, "net_moment_μB_per_formula_unit": 0.0, "formation_energy_with_spin_orbit_eV_per_atom": -2.783, "band_gap_with_spin_orbit_eV": 3.69, "dimensions_of_bonding": 3, "is_polar": false, "nearest_neighbours_Å": {"Sn–O": 2.06, "Ni–O": 2.09, "La–O": 2.4}, "neighbours": {"La": "8 O at 2.40 to 2.86 Å [2 more O at 3.30 to 3.33 Å]", "Ni": "6 O (4 at 2.09 and 2 at 2.10 Å) [NiO₆ octahedron]", "Sn": "6 O (4 at 2.06 and 2 at 2.07 Å) [SnO₆ octahedron]", "O1": "1 Sn at 2.06 Å, 1 Ni at 2.10 Å (Sn–O–Ni 151°) and 3 La (1 at 2.43, 1 at 2.68 and 1 at 2.83 Å)", "O2": "1 Sn at 2.07 Å, 1 Ni at 2.09 Å (Sn–O–Ni 150°) and 3 La (1 at 2.42, 1 at 2.68 and 1 at 2.86 Å)", "O3": "1 Sn at 2.06 Å, 1 Ni at 2.09 Å (Sn–O–Ni 150°) and 2 La at 2.40 and 2.53 Å"}, "shortest_distances_of_other_pairs_Å": {"La–Ni": 3.29, "La–Sn": 3.3, "La–La": 3.93}, "lowest_mixture_of_other_formulas": [{"formula": "La2Sn2O7", "space_group": "Fd-3m", "share_of_atoms": 0.55, "formation_energy_eV_per_atom": -2.907, "structure_is_from": "the Materials Project"}, {"formula": "La2O3", "space_group": "P-3m1", "share_of_atoms": 0.25, "formation_energy_eV_per_atom": -3.771, "structure_is_from": "the Materials Project"}, {"formula": "NiO", "space_group": "Fm-3m", "share_of_atoms": 0.2, "formation_energy_eV_per_atom": -1.234, "structure_is_from": "the Materials Project"}], "energy_above_that_mixture_meV_per_atom": 4}, "notes_on_the_results": {"notes": ["Through its 8 O, La shares faces with 1 Ni and 1 Sn, edges with 4 La, 2 Ni and 2 Sn, and corners with 6 La, 1 Ni and 1 Sn. Through its 6 O, Ni shares faces with 2 La, edges with 4 La, and corners with 2 La and 6 Sn. Through its 6 O, Sn shares faces with 2 La, edges with 4 La, and corners with 2 La and 6 Ni.", "The formation energy is relative to double hcp La, Ni's fitted energy, grey Sn and O₂'s fitted energy.", "The relaxed crystal is itself among the listed phases, one from Alexandria.", "Occupations of the d shells' natural orbitals, out of 1 for each spin, with U = 2.4 eV on Ni: Ni, majority 1.00 × 2, 0.99 × 3 and minority 1.00, 0.99 × 2, 0.14 × 2."]}, "run_times": {"relaxation_and_ground_state": ["The learned potential PET-OMat, first guess at the structure, which DFT may not use (20 atoms): 8 s on 4 vCPUs (AMD EPYC).", "r²SCAN+U single point, 5 runs (20 atoms): from 11 s (36 k-points, light settings) to 24 s (36 k-points, spin-polarised) on 4 vCPUs (AMD EPYC), summing to 90 s.", "r²SCAN+U single point, 10 runs (spin-polarised): from 6 s (20 atoms, 36 k-points, light settings) to 50 s (40 atoms, 96 k-points) on 16 vCPUs (AMD EPYC), summing to 3.2 min.", "r²SCAN+U relaxation (20 atoms, 36 k-points, spin-polarised, 5 steps): 13 s on 16 vCPUs (AMD EPYC).", "r²SCAN+U single point with band energies, 3 runs (40 atoms, spin-polarised): from 24 s (18 k-points, bands at 12 k-points) to 2.4 min (96 k-points, bands at 78 k-points) on 16 vCPUs (AMD EPYC), summing to 4.2 min.", "r²SCAN+U+SOC single point with band energies (40 atoms, 18 k-points, bands at 12 k-points): 10 min on 16 vCPUs (AMD EPYC).", "Together these used 4.9 vCPU-hours."]}}